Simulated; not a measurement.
{"formula": "Cs2NpBr6", "space_group": "Fm-3m", "property": "Bader charges", "method": {"name": "r²SCAN+U (U = 1 eV on Np), with Bader's analysis of the density", "program": "our DFT code", "known_error": "In our tests on over 100 crystals, our DFT code's and VASP's mean charges of an element differed by 0.01 e in the median, and by about 0.3 e at most, in perchlorates, where our DFT code's match a calculation with all the electrons."}, "notes": ["A Bader charge is not an oxidation state: in a salt it's usually smaller, and in an alloy it also counts how the atoms share the space.", "Our own script averages the atoms' charges, and gives any maximum of the density on a bond between two like atoms of a non-metal or metalloid to those atoms.", "The values leave out spin–orbit coupling.", "The remaining notes are on the crystal's structure and ground state.", "One compound that might be among its lowest competing phases, CsNp₂Br₇ (structure by analogy, space group Pnma, with 40 atoms in its primitive cell), went uncalculated, so the energy above the hull may be too low.", "The ground state's moments on neptunium are the spins alone, without the orbital moments that spin–orbit coupling brings. The real moments on neptunium, and their order, may be quite different, or they may vanish.", "With spin–orbit coupling a gap in r²SCAN+U is usually too narrow, so it needn't be nearer the real one than the gap without.", "r²SCAN+U can choose the wrong magnetic order, or give one to a crystal that really has none."], "values": {"mean_charges_e": {"Cs": 0.88, "Np": 2.15, "Br": -0.65}, "mean_basin_volumes_Å3": {"Cs": 40.8, "Np": 19.3, "Br": 41.3}}, "structure": {"cell": {"a": 11.193}, "sites": [["Cs", "8c", 0.25, 0.25, 0.25], ["Np", "4a", 0, 0, 0], ["Br", "24e", 0.2473, 0, 0]], "relaxed_in": "r²SCAN+U (U = 1 eV on Np)", "starting_structure": "a calculated one from the Materials Project"}, "ground_state": {"method": "r²SCAN+U", "program": "our DFT code", "energy_above_hull_meV_per_atom": 0, "magnetic_order": "antiferromagnetic"}, "notes_on_the_results": {"notes": ["The remaining notes are on the crystal's structure and ground state.", "The crystal's relaxation began in space group I4/mmm with 9 atoms in the primitive cell, and ended within 0.03 Å of the higher symmetry of space group Fm-3m.", "The spins lie 7.9 Å or more apart and hardly couple, so they would be paramagnetic at all but the lowest temperatures."]}, "run_times": {"this_property": ["Our DFT code, r²SCAN+U single point with Bader charges (18 atoms, 64 k-points, spin-polarised): 25 s on 16 vCPUs (AMD EPYC)."]}}